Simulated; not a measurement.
{"formula": "YScO2(O2)", "space_group": "Cm", "property": "Bader charges", "method": {"name": "r²SCAN, with Bader's analysis of the density", "program": "our DFT code", "known_error": "In our tests on over 100 crystals, our DFT code's and VASP's mean charges of an element differed by 0.01 e in the median, and by about 0.3 e at most, in perchlorates, where our DFT code's match a calculation with all the electrons."}, "notes": ["Sites are numbered by element in the order of the structure's list, and are given only where an element's atoms differ by 0.05 e or more.", "A Bader charge is not an oxidation state: in a salt it's usually smaller, and in an alloy it also counts how the atoms share the space.", "Our own script averages the atoms' charges, and gives any maximum of the density on a bond between two like atoms of a non-metal or metalloid to those atoms.", "The remaining notes are on the crystal's structure and ground state.", "The gap in r²SCAN is typically 20 to 30% too narrow, by our tests."], "structure": {"cell": {"a": 6.687, "b": 3.558, "c": 5.945, "beta": 96.06}, "sites": [["Y", "2a", 0, 0, 0], ["Sc", "2a", 0.3608, 0, 0.4551], ["O", "2a", 0.038, 0, 0.3874], ["O", "2a", 0.3278, 0, 0.0969], ["O", "2a", 0.5855, 0, 0.7637], ["O", "2a", 0.7762, 0, 0.6639]], "relaxed_in": "r²SCAN", "starting_structure": "a calculated one from the Alexandria database"}, "values": {"mean_charges_e": {"Y": 2.22, "Sc": 2.11, "O": -1.08}, "charges_of_unlike_sites_e": {"O1": -1.38, "O2": -1.42, "O3": -0.79, "O4": -0.75}, "mean_basin_volumes_Å3": {"Y": 11.9, "Sc": 8.8, "O": 12.4}}, "ground_state": {"method": "r²SCAN", "program": "our DFT code", "energy_above_hull_meV_per_atom": 76, "magnetic_order": "none"}, "run_times": {"this_property": ["Our DFT code, r²SCAN single point with Bader charges (6 atoms, 605 k-points): 11 s on 4 vCPUs (AMD EPYC)."]}}